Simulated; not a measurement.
{"formula": "PtSe2", "space_group": "Pbca", "property": "electric field gradients and quadrupole couplings", "method": {"name": "r²SCAN+rVV10", "program": "dft", "known_error": "In our tests on 74 crystals, 83 quadrupole couplings of various elements lay typically 10% from the measured ones, and within 25% four times in five, though small ones can be far off."}, "notes": ["The gradients are for atoms at rest. Vzz is the tensor's principal value of largest size.", "Spin–orbit coupling is left out, which can move the gradients at and beside Pt. In our tests it moved some heavy elements' by next to nothing, and Bi's in Bi₂Se₃ by over half."], "caution": "The crystal's structure or ground state is in some doubt; see the notes after the results.", "structure": {"cell": {"a": 5.708, "b": 5.856, "c": 8.227}, "sites": [["Pt", "4a", 0, 0, 0], ["Se", "8c", 0.1124, 0.1207, 0.4099]], "relaxed_in": "r²SCAN+rVV10", "starting_structure": "a calculated one from the Alexandria database"}, "values": {"sites": {"Pt": {"Vzz_1e21_V_per_m2": null}, "Se": {"Vzz_1e21_V_per_m2": 34.6, "asymmetry": 0.67, "Vzz_axis": "towards a neighbouring Se"}}}, "ground_state": {"method": "r²SCAN+rVV10", "program": "dft", "energy_above_hull_meV_per_atom": 133, "magnetic_order": "none"}, "notes_on_the_results": {"notes": ["In 10²¹ V/m², Vzz comes out as +8.96 (asymmetry 0.23) at Pt. That isn't given as a value, since it's what is left of large parts that cancel, on which our codes have disagreed.", "By Löwdin's projections, Se's p orbital along the axis of Vzz holds 1.10 electrons, and the two across it 1.54 each on average. These counts move charge from anions to cations, so they compare only between sites with like neighbours, and to about 0.03 electron. In our tests such counts followed large changes of a gradient, but not always those of about 10%.", "The remaining notes are on the crystal's structure and ground state.", "The crystal lies 133 meV per atom above another structure of this formula, a measured one (COD 1539198) in space group P-3m1.", "At its size, the gap in r²SCAN+rVV10 is typically 20 to 40% too narrow, by our tests, and can be under half the real one."]}, "run_times": {"this_property": ["r²SCAN+rVV10 single point with electric field gradients (12 atoms, 150 k-points): 19 s on 4 vCPUs (AMD EPYC).", "r²SCAN+rVV10 single point (12 atoms, 150 k-points): 27 s on 4 vCPUs (AMD EPYC).", "Together these used 3.1 vCPU-minutes."]}}